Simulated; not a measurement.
{"formula": "Ag2TaF8", "space_group": "C2/m", "property": "relaxed structure and formation energy", "method": {"name": "r²SCAN+rVV10", "program": "dft", "known_error": "On layered crystals in our tests, it missed measured formation enthalpies by 0.08 eV per atom and volumes by 1.9% on average; but in 131 F-rich crystals, r²SCAN+rVV10, mostly without a U, made every volume smaller than the measured one, by 6% on average. Its competing phases and elements may have used any of our builds. Put on one zero, their energies agreed within 0.13 meV per atom in nine of ten, but about one magnetic run in fifty ended in another state."}, "notes": ["A learned potential took the relaxation's first steps, and DFT finished it. No distortion of lower symmetry was looked for, except any that an order of spins or orbitals brings, so the crystal may be unstable against one.", "The values with spin–orbit coupling rest on a further run, with no atom moved and the spins started along c. All the others leave it out.", "The hull is built from a list of measured and predicted phases of these elements, in the same method. Most of those were relaxed by a learned potential and then loosely by DFT, which in a few left the potential's cell as it was.", "In our tests the cohesive energies of 22 transition metals missed by 0.4 eV per atom on average, and a compound carries its elements' errors in proportion.", "The states at the Fermi level are averaged over about 0.1 eV.", "A label such as F1 counts that element's sites, in the structure's order.", "The formation energy is relative to fcc Ag, bcc Ta and F₂ molecules.", "Our list of phases has no other structure of this formula, so none was compared.", "Without a U, r²SCAN+rVV10 can turn an insulating oxide or halide with moments into a metal.", "r²SCAN+rVV10 can give a metal moments that are too large, or that the real one lacks, and can choose the wrong order."], "caution": "Some of these results are doubtful; see the notes after them.", "structure": {"cell": {"a": 9.529, "b": 7.672, "c": 4.452, "beta": 104.98}, "sites": [["Ag", "4i", 0.3638, 0, 0.6791], ["Ta", "2a", 0, 0, 0], ["F", "4i", 0.1257, 0, 0.7311], ["F", "4i", 0.3922, 0, 0.1993], ["F", "8j", 0.1191, 0.1776, 0.2368]], "relaxed_in": "r²SCAN+rVV10", "before_relaxation": {"source": "a calculated one from the Alexandria database", "space_group": "C2/m", "cell": {"a": 10.279, "b": 7.942, "c": 4.501, "beta": 92.02}, "sites": [["Ag", "4i", 0.3782, 0, 0.7362], ["Ta", "2a", 0, 0, 0], ["F", "4i", 0.1528, 0, 0.759], ["F", "4i", 0.3987, 0, 0.2392], ["F", "8j", 0.0814, 0.1731, 0.2399]]}}, "values": {"formation_energy_eV_per_atom": -2.488, "energy_above_hull_meV_per_atom": 41, "cohesive_energy_eV_per_atom": 4.47, "band_gap_eV": 0.0, "states_at_fermi_level_per_eV_per_atom": 0.11, "unenhanced_sommerfeld_coefficient_mJ_per_K2_per_mol_of_atoms": 0.26, "density_g_per_cm3": 5.8, "volume_Å3_per_atom": 14.29, "magnetic_order": "ferromagnetic", "kind_of_order_is_decided_in_this_method": false, "net_moment_μB_per_formula_unit": 1.0, "formation_energy_with_spin_orbit_eV_per_atom": -2.487, "band_gap_with_spin_orbit_eV": 0.0, "states_at_fermi_level_with_spin_orbit_per_eV_per_atom": 0.11, "dimensions_of_bonding": 3, "is_polar": false, "nearest_neighbours_Å": {"Ta–F": 1.9, "Ag–F": 2.22}, "neighbours": {"Ag": "6 F at 2.22 to 2.50 Å [AgF₆ octahedron, uneven bonds, angles 76 to 117°; 2 more F at 2.97 Å]", "Ta": "6 F (2 at 1.90 and 4 at 1.91 Å) [TaF₆ octahedron]", "F1": "1 Ta at 1.90 Å and 1 Ag at 2.34 Å (Ta–F–Ag 148°)", "F2": "3 Ag (1 at 2.22, 1 at 2.25 and 1 at 2.26 Å)", "F3": "1 Ta at 1.91 Å and 1 Ag at 2.50 Å (Ta–F–Ag 143°)"}, "shortest_distances_of_other_pairs_Å": {"Ag–Ag": 3.33, "Ag–Ta": 3.97}, "lowest_mixture_of_other_formulas": [{"formula": "AgTaF6", "space_group": "P4_2/mcm", "share_of_atoms": 0.727, "formation_energy_eV_per_atom": -2.973, "structure_is_from": "the Materials Project"}, {"formula": "AgF2", "space_group": "Pbca", "share_of_atoms": 0.273, "formation_energy_eV_per_atom": -1.343, "structure_is_from": "the Materials Project"}], "energy_above_that_mixture_meV_per_atom": 41}, "notes_on_the_results": {"notes": ["Through its 6 F, Ag shares edges with 2 Ag, and corners with 2 Ag (Ag–F–Ag 167°) and 3 Ta. Through its 6 F, Ta shares corners with 6 Ag.", "The magnetic order is undecided, since the lowest states are too close to rank with confidence.", "Its Fermi level lies about 0.5 eV below a gap of about 2.8 eV, with 1 hole between them for every 11 atoms."]}, "run_times": {"relaxation_and_ground_state": ["The learned potential PET-MAD, first guess at the structure, which DFT may not use (11 atoms): 12 s on 4 vCPUs (Intel Xeon).", "r²SCAN+rVV10 single point, 2 runs (11 atoms): 15 s (180 k-points, light settings) and 16 s (54 k-points, spin-polarised) on 4 vCPUs (AMD EPYC).", "r²SCAN+rVV10 single point, 18 runs (spin-polarised, light settings): from 8 s (11 atoms, 180 k-points) to 28 s (22 atoms, 98 k-points) on 16 vCPUs, summing to 3.5 min.", "r²SCAN+rVV10 relaxation, 5 runs (spin-polarised): from 13 s (11 atoms, 252 k-points, 2 steps) to 51 s (11 atoms, 640 k-points, 6 steps) on 16 vCPUs (AMD EPYC), summing to 2.6 min.", "r²SCAN+rVV10 single point (22 atoms, 98 k-points, spin-polarised, light settings): 41 s on 16 vCPUs (AMD EPYC).", "r²SCAN+rVV10 single point with band energies, 3 runs (11 atoms, 640 k-points, spin-polarised): from 19 s (bands at 17 k-points) to 27 s (bands at 386 k-points) on 16 vCPUs (AMD EPYC), summing to 69 s.", "r²SCAN+rVV10 single point with density of states (11 atoms, 135 k-points, 1,080-point k-mesh for the density of states, spin-polarised): 16 s on 16 vCPUs (AMD EPYC).", "r²SCAN+rVV10+SOC single point with density of states (11 atoms, 135 k-points, 1,080-point k-mesh for the density of states): 2.5 min on 16 vCPUs (AMD EPYC).", "Together these used 2.9 vCPU-hours."]}}